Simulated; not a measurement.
{"formula": "MgPd4Zn2Ge", "space_group": "P4/mmm", "property": "orbital make-up of the electronic states", "method": {"name": "r²SCAN, with Löwdin's projections of the states", "program": "our DFT code", "known_error": "In our tests on 61 crystals, our DFT code and VASP agreed within 0.05 eV on a centre and 1 point on a share nine times in ten, but another choice of orbitals often changes a share by 10 to 60% of itself, and typically moves a centre by 0.1 eV, or by 0.3 for an early metal's d and 0.7 for a metal's p."}, "notes": ["Our DFT code projects the states on free atoms' orbitals, made orthogonal by Löwdin's method, and our own script averages over energy, so counts and shares are approximate.", "A shell's centre is the mean energy of the middle 80% of its filled states, over all its element's atoms, and its marks are the means around their 10% and 90% points. Its count includes its share of the bonds, so a formally empty shell has one too.", "In our tests against measurement (in arXiv:1505.05245 and arXiv:2007.11150), r²SCAN put the d states of Zn and Cd 1.6 to 3.2 eV too high.", "Energies are from the Fermi level, and states are counted down to −12 eV, or −17 for Zn 3d, Ge 4s and Ge 4p. A shell may have gaps between its marks, so its centre is a mean and needn't be a level. Weight in a distant band can pull a mark far out, and the centre too.", "Densities of states are of both spins, and are converged to about 5%, except beside narrow peaks and in dips. Those at the Fermi level are averaged over about 0.1 eV, so beside a steep edge they take in its tail."], "caution": "Some of these results are doubtful; see the notes after them.", "structure": {"cell": {"a": 4.344, "c": 6.177}, "sites": [["Mg", "1a", 0, 0, 0], ["Pd", "4i", 0, 0.5, 0.2609], ["Zn", "1b", 0, 0, 0.5], ["Zn", "1c", 0.5, 0.5, 0], ["Ge", "1d", 0.5, 0.5, 0.5]], "relaxed_in": "r²SCAN", "starting_structure": "a calculated one from the Open Quantum Materials Database"}, "values": {"filled_shells": {"Pd 4d": {"electrons_per_atom": 9.5, "centre_eV": -3.49, "lower_mark_eV": -5.4, "upper_mark_eV": -2.1}, "Zn 3d": {"electrons_per_atom": 10.0, "centre_eV": -7.61, "lower_mark_eV": -7.8, "upper_mark_eV": -6.9}, "Ge 4s": {"electrons_per_atom": 1.5, "centre_eV": -9.46, "lower_mark_eV": -11.0, "upper_mark_eV": -2.6}, "Ge 4p": {"electrons_per_atom": 3.1, "centre_eV": -4.23, "lower_mark_eV": -7.4, "upper_mark_eV": -0.6}}, "states_at_the_fermi_level_per_eV_per_atom": 0.36, "mean_states_per_eV_per_atom_in_ranges_from_the_fermi_level": {"−1.5 to 0 eV": 0.31, "−0.3 to 0 eV": 0.4, "0 to 0.3 eV": 0.35, "0 to 1.5 eV": 0.3}, "shares_at_the_fermi_level_percent": {"Pd 4d": 33, "Ge 4p": 16, "Ge 4s": 5, "the rest": 45}, "states_at_the_fermi_level_per_eV_per_atom_of_its_element": {"Pd 4d": 0.24, "Zn 3d": 0.007, "Ge 4s": 0.13, "Ge 4p": 0.48}}, "ground_state": {"method": "r²SCAN", "program": "our DFT code", "energy_above_hull_meV_per_atom": 54, "magnetic_order": "none"}, "notes_on_the_results": {"notes": ["Within 1.5 eV of the Fermi level the density of states, per eV and atom and averaged over about 0.1 eV, is highest (0.48) at −0.60 eV. It stays above half of that from −0.93 to +1.38 eV. Within 1.5 eV of the Fermi level it is lowest (0.15) at −1.20 eV.", "The rest of the states lies in shells that aren't named, such as most elements' outer s, or in no orbital, as between the atoms. At the Fermi level it is so large that the named shells are a poor description. Most metals' empty p shells aren't projected on, so their neighbours' counts and shares take in part of that weight."]}, "run_times": {"this_property": ["Our DFT code, r²SCAN single point with density of states (8 atoms, 384 k-points, 2,475-point k-mesh for the density of states): 33 s on 4 vCPUs (AMD EPYC)."]}}